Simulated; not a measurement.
{"formula": "KCu4AsS4", "space_group": "P2_1", "property": "formation and cohesive energy", "units": {"formation energy": "eV per atom", "cohesive energy": "eV per atom"}, "notes": ["The measured volume is a single paper's, mostly at room temperature, and other papers' can differ from it by 1 or 2%.", "These energies are for 0 K, without zero-point motion, and without spin–orbit coupling unless their method names it.", "The starting structure is a measured one from the Crystallography Open Database, with 20 atoms in the primitive cell.", "A method without structure_from relaxed the crystal itself. Its time sums all of its runs on this crystal, with any search of magnetic orders. A method with structure_from starts from that ground state, whose runs its time leaves out, and so does one with relaxed_again_from, which then relaxes the crystal by its own method. Runs on elements and free atoms, which many crystals share, are mostly left out too. Machines differ, so like runs' times can differ severalfold. K-points are counted before symmetry."], "caution": "Some of these results are doubtful; see the notes after them.", "calculated": {"the local density approximation": [{"method": "LDA", "program": "our DFT code", "notes": ["Its PAW files were made for PBE, and in tests two programs' LDA formation energies typically differed by 0.01 eV per atom, and by 0.02 in oxides."], "values": {"formation energy": -0.418}, "volume_above_measured_percent": -9.0, "vCPU_hours": 0.65, "longest_run": "Our DFT code, LDA single point with band energies (20 atoms, 24 k-points, bands at 75 k-points): 75 s on 16 vCPUs (Intel Xeon)"}], "GGAs": [{"method": "BLYP", "program": "our DFT code", "caution": "Some of these results are doubtful; see the notes after them.", "values": {"formation energy": -0.427}, "volume_above_measured_percent": 17.2, "vCPU_hours": 0.91, "longest_run": "Our DFT code, BLYP relaxation (20 atoms, 24 k-points, 11 steps): 88 s on 4 vCPUs (Intel Xeon)"}, {"method": "PBE", "program": "VASP 6.6.1", "values": {"formation energy": -0.382}, "volume_above_measured_percent": 2.0}, {"method": "PBE", "program": "our DFT code", "values": {"formation energy": -0.382}, "volume_above_measured_percent": 1.8, "vCPU_hours": 0.48, "longest_run": "Our DFT code, PBE single point (20 atoms, 90 k-points): 64 s on 4 vCPUs (Intel Xeon)"}, {"method": "PBEsol", "program": "our DFT code", "values": {"formation energy": -0.395}, "volume_above_measured_percent": -5.0, "vCPU_hours": 0.4, "longest_run": "Our DFT code, PBEsol single point (20 atoms, 96 k-points): 52 s on 4 vCPUs (Intel Xeon)"}, {"method": "PBEsol", "program": "VASP 6.6.1", "values": {"formation energy": -0.396}, "volume_above_measured_percent": -4.9}, {"method": "revPBE", "program": "our DFT code", "caution": "Some of these results are doubtful; see the notes after them.", "values": {"formation energy": -0.341}, "volume_above_measured_percent": 10.9, "vCPU_hours": 0.52, "longest_run": "Our DFT code, revPBE relaxation (20 atoms, 24 k-points, 10 steps): 80 s on 4 vCPUs (Intel Xeon)"}, {"method": "RPBE", "program": "our DFT code", "caution": "Some of these results are doubtful; see the notes after them.", "values": {"formation energy": -0.341}, "volume_above_measured_percent": 13.4, "vCPU_hours": 0.66, "longest_run": "Our DFT code, RPBE relaxation (20 atoms, 24 k-points, 10 steps): 78 s on 4 vCPUs (Intel Xeon)"}], "GGAs with dispersion forces": [{"method": "BEEF-vdW", "program": "VASP 6.6.1", "values": {"formation energy": -0.392}, "volume_above_measured_percent": 5.5}, {"method": "optB86b-vdW", "program": "VASP 6.6.1", "values": {"formation energy": -0.415}, "volume_above_measured_percent": -2.1}, {"method": "optB88-vdW", "program": "VASP 6.6.1", "values": {"formation energy": -0.443}, "volume_above_measured_percent": 0.4}, {"method": "PBE+D3", "program": "our DFT code", "values": {"formation energy": -0.368}, "volume_above_measured_percent": -4.9, "vCPU_hours": 0.47, "longest_run": "Our DFT code, PBE+D3 single point (20 atoms, 108 k-points): 65 s on 4 vCPUs (Intel Xeon)"}, {"method": "rev-vdW-DF2", "program": "VASP 6.6.1", "values": {"formation energy": -0.417}, "volume_above_measured_percent": -1.4}, {"method": "revPBE+D3", "program": "our DFT code", "values": {"formation energy": -0.335}, "volume_above_measured_percent": -7.4, "vCPU_hours": 0.46, "longest_run": "Our DFT code, revPBE+D3 single point (20 atoms, 120 k-points): 68 s on 4 vCPUs (Intel Xeon)"}, {"method": "rVV10", "program": "VASP 6.6.1", "values": {"formation energy": -0.404}, "volume_above_measured_percent": 1.9}, {"method": "vdW-DF-cx", "program": "VASP 6.6.1", "values": {"formation energy": -0.402}, "volume_above_measured_percent": -3.8}, {"method": "vdW-DF2", "program": "VASP 6.6.1", "caution": "Some of these results are doubtful; see the notes after them.", "values": {"formation energy": -0.474}, "volume_above_measured_percent": 15.6}, {"method": "vdW-DF3-opt2", "program": "VASP 6.6.1", "values": {"formation energy": -0.42}, "volume_above_measured_percent": -2.2}], "meta-GGAs": [{"method": "LAK", "program": "VASP 6.6.1", "values": {"formation energy": -0.515}, "volume_above_measured_percent": 4.7}, {"method": "MS2", "program": "VASP 6.6.1", "values": {"formation energy": -0.349}, "volume_above_measured_percent": -2.7}, {"method": "revTPSS", "program": "VASP 6.6.1", "notes": ["In our tests this functional took one or more elements, which it isn't run on, to energies that seem too low by over 0.1 eV per atom. A compound could do the same."], "values": {"formation energy": -0.305}, "volume_above_measured_percent": -3.4}, {"method": "r²SCAN", "program": "our DFT code", "values": {"formation energy": -0.469, "cohesive energy": 3.58}, "volume_above_measured_percent": -1.5, "vCPU_hours": 0.66, "longest_run": "Our DFT code, r²SCAN single point (20 atoms, 24 k-points, spin-polarised): 46 s on 4 vCPUs (Intel Xeon)", "notes_on_the_results": {"notes": ["Its formation energy is from bcc K (space group Im-3m), fcc Cu (space group Fm-3m), black As (space group Cmce, not its usual form) and orthorhombic S₈ (space group Fddd)."]}}, {"method": "r²SCAN", "program": "VASP 6.6.1", "values": {"formation energy": -0.474, "cohesive energy": 3.57}, "volume_above_measured_percent": -1.6, "notes_on_the_results": {"notes": ["Its formation energy is from bcc K (space group Im-3m), fcc Cu (space group Fm-3m), black As (space group Cmce, not its usual form) and orthorhombic S₈ (space group Fddd)."]}}, {"method": "r²SCAN", "program": "ABINIT 10.8.3", "values": {"formation energy": -0.47}, "volume_above_measured_percent": -1.2, "notes_on_the_results": {"notes": ["Its formation energy is from bcc K (space group Im-3m), fcc Cu (space group Fm-3m), black As (space group Cmce, not its usual form) and orthorhombic S₈ (space group Fddd)."]}}, {"method": "r²SCAN+D3", "program": "our DFT code", "values": {"formation energy": -0.456}, "volume_above_measured_percent": -4.4, "vCPU_hours": 0.58, "longest_run": "Our DFT code, r²SCAN+D3 single point (20 atoms, 24 k-points, spin-polarised): 56 s on 4 vCPUs (Intel Xeon)"}, {"method": "r²SCAN+D4", "program": "our DFT code", "values": {"formation energy": -0.456}, "volume_above_measured_percent": -3.4, "vCPU_hours": 0.56, "longest_run": "Our DFT code, r²SCAN+D4 single point (20 atoms, 24 k-points, spin-polarised): 54 s on 4 vCPUs (Intel Xeon)"}, {"method": "r²SCAN+rVV10", "program": "our DFT code", "values": {"formation energy": -0.465, "cohesive energy": 3.75}, "volume_above_measured_percent": -3.7, "vCPU_hours": 0.69, "longest_run": "Our DFT code, r²SCAN+rVV10 single point with band energies (20 atoms, 24 k-points, bands at 76 k-points): 31 s on 16 vCPUs (AMD EPYC)"}, {"method": "r²SCAN-L", "program": "VASP 6.6.1", "notes": ["In our tests this functional took one or more elements, which it isn't run on, to energies that seem too low by over 0.1 eV per atom. A compound could do the same."], "values": {"formation energy": -0.447}, "volume_above_measured_percent": -0.4}, {"method": "SCAN", "program": "VASP 6.6.1", "values": {"formation energy": -0.468}, "volume_above_measured_percent": -2.5}], "hybrid functionals": [{"method": "B3LYP", "program": "our DFT code", "caution": "Some of these results are doubtful; see the notes after them.", "values": {"formation energy": -0.529}, "volume_above_measured_percent": 13.7, "vCPU_hours": 2.3, "longest_run": "Our DFT code, B3LYP relaxation (20 atoms, 12 k-points, 10 steps): 2.7 min on 16 vCPUs (Intel Xeon)"}, {"method": "HSE06", "program": "our DFT code", "values": {"formation energy": -0.499}, "volume_above_measured_percent": 2.0, "vCPU_hours": 1.6, "longest_run": "Our DFT code, HSE06 single point with band energies (20 atoms, 24 k-points, bands at 4 k-points): 92 s on 16 vCPUs (Intel Xeon)"}, {"method": "HSE06+D3", "program": "our DFT code", "values": {"formation energy": -0.473}, "volume_above_measured_percent": -5.8, "vCPU_hours": 1.6, "longest_run": "Our DFT code, HSE06+D3 relaxation (20 atoms, 18 k-points, 6 steps): 98 s on 16 vCPUs (AMD EPYC)"}, {"method": "HSEsol", "program": "our DFT code", "values": {"formation energy": -0.511}, "volume_above_measured_percent": -2.8, "vCPU_hours": 3.5, "longest_run": "Our DFT code, HSEsol relaxation (20 atoms, 12 k-points, 8 steps): 7.3 min on 16 vCPUs (AMD EPYC)"}, {"method": "PBE0", "program": "our DFT code", "values": {"formation energy": -0.509}, "volume_above_measured_percent": 1.8, "vCPU_hours": 1.8, "longest_run": "Our DFT code, PBE0 relaxation (20 atoms, 12 k-points, 8 steps): 1.9 min on 16 vCPUs (AMD EPYC)"}, {"method": "r²SCAN0", "program": "our DFT code", "values": {"formation energy": -0.575}, "volume_above_measured_percent": 0.1, "vCPU_hours": 1.5, "longest_run": "Our DFT code, r²SCAN0 relaxation (20 atoms, 12 k-points, 8 steps): 2.1 min on 16 vCPUs (Intel Xeon)"}, {"method": "r²SCANh", "program": "our DFT code", "values": {"formation energy": -0.511}, "volume_above_measured_percent": -0.9, "vCPU_hours": 1.3, "longest_run": "Our DFT code, r²SCANh single point with band energies (20 atoms, 24 k-points, bands at 3 k-points): 69 s on 16 vCPUs (AMD EPYC)"}]}, "without_a_value": [{"methods": ["AM05 in VASP"], "why": "It ran, and gave no value of this that we count. Its report says: Elemental S couldn't be calculated in AM05, so there is no formation energy."}, {"methods": ["OFR2 in VASP"], "why": "Our set-up doesn't run it."}], "notes_on_the_results": {"notes_on_several_methods": [{"methods": ["BLYP", "revPBE", "RPBE", "vdW-DF2", "B3LYP"], "note": "Its relaxation moved far from the starting structure, so its bonding may differ from the real crystal's."}]}}